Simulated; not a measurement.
{"formula": "MgZr4InN2", "space_group": "P-6m2", "property": "electric field gradients and quadrupole couplings", "method": {"name": "r²SCAN", "program": "dft", "known_error": "In our tests on 74 crystals, 83 quadrupole couplings of various elements lay typically 10% from the measured ones, and within 25% four times in five, though small ones can be far off."}, "notes": ["The gradients are for atoms at rest. Vzz is the tensor's principal value of largest size. A coupling is the size of eQVzz/h, for the isotope's tabulated quadrupole moment Q (Stone, IAEA, INDC(NDS)-0833, 2021). A site's number counts its element's sites in the structure's order.", "Spin–orbit coupling is left out, which can move the gradients at and beside In. In our tests it moved some heavy elements' by next to nothing, and Bi's in Bi₂Se₃ by over half."], "values": {"sites": {"Mg": {"Vzz_1e21_V_per_m2": -2.21, "asymmetry": 0.0, "isotope": "25Mg", "quadrupole_coupling_size_MHz": 10.6, "highest_NQR_line_MHz": 3.18}, "Zr1": {"Vzz_1e21_V_per_m2": 3.55, "asymmetry": 0.0, "isotope": "91Zr", "quadrupole_coupling_size_MHz": 15.1, "highest_NQR_line_MHz": 4.53}, "Zr2": {"Vzz_1e21_V_per_m2": 5.42, "asymmetry": 0.0, "isotope": "91Zr", "quadrupole_coupling_size_MHz": 23.1, "highest_NQR_line_MHz": 6.93}, "In": {"Vzz_1e21_V_per_m2": -25.0, "asymmetry": 0.0, "Vzz_axis": "along c", "isotope": "115In", "quadrupole_coupling_size_MHz": 466, "highest_NQR_line_MHz": 77.7}, "N": {"Vzz_1e21_V_per_m2": -0.32, "asymmetry": 0.0, "isotope": "14N", "quadrupole_coupling_size_MHz": 0.156, "highest_NQR_line_MHz": 0.117}}}, "structure": {"cell": {"a": 3.3, "c": 15.104}, "sites": [["Mg", "1a", 0, 0, 0], ["Zr", "2g", 0, 0, 0.336], ["Zr", "2h", "1/3", "2/3", 0.1733], ["In", "1d", "1/3", "2/3", 0.5], ["N", "2i", "2/3", "1/3", 0.2539]], "relaxed_in": "r²SCAN", "starting_structure": "a calculated one from the Open Quantum Materials Database"}, "ground_state": {"method": "r²SCAN", "program": "dft", "energy_above_hull_meV_per_atom": 49, "magnetic_order": "none"}, "notes_on_the_results": {"notes": ["By Löwdin's projections, In's p orbital along the axis of Vzz holds 1.06 electrons, and the two across it 0.64 each on average. These counts move charge from anions to cations, so they compare only between sites with like neighbours, and to about 0.03 electron. In our tests such counts followed large changes of a gradient, but not always those of about 10%.", "At Mg, Zr1, Zr2 and N, a coarser mesh of k-points may change the gradient by up to a quarter, or by 0.04 × 10²¹ V/m² where it is small."]}, "run_times": {"this_property": ["r²SCAN single point with electric field gradients (8 atoms, 3,750 k-points): 16 s on 16 vCPUs (AMD EPYC).", "r²SCAN single point with electric field gradients (8 atoms, 1,805 k-points): 27 s on 4 vCPUs (AMD EPYC).", "r²SCAN single point (8 atoms, 900 k-points): 21 s on 4 vCPUs (AMD EPYC).", "Together these used 7.5 vCPU-minutes."]}}